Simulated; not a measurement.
{"formula": "Rb2PbGeI6", "space_group": "Fm-3m", "property": "refractive index and optical absorption", "method": {"name": "r²SCAN+rVV10 by independent particles, moved to HSE06's gap, without excitons, local fields, phonons or spin–orbit coupling", "program": "dft", "known_error": "In our tests on 54 crystals with direct gaps over 1.2 eV, it missed the refractive index measured below the gap by 3% on average, while Abbe numbers were about a quarter too high, and absorption near the edge was often only half the measured."}, "notes": ["The onsets share the error of HSE06's gap. In our tests on 56 compounds of Tl, Pb or Bi, HSE06 without spin–orbit coupling missed the measured gap by 0.5 eV on average, and was usually too wide.", "If this is a halide perovskite, its gap with the coupling is far too narrow: in our tests by 0.5 eV with germanium, and in static cubic cells by 1.1 to 2.1 with tin and 1.5 with lead.", "The remaining notes are on the crystal's structure and ground state.", "The ground state's two gaps alone don't show whether spin–orbit coupling has inverted the bands.", "Without spin–orbit coupling, the gap in r²SCAN+rVV10 of a compound of Pb, Bi or Po can be far wider than the real one, as it is in PbTe and Bi₂Te₃.", "With spin–orbit coupling a gap in r²SCAN+rVV10 is usually too narrow, unless the bands are inverted, so it needn't be nearer the real one than the gap without."], "caution": "Some of these results are doubtful; see the notes after them.", "values": {"refractive_index_at_long_wavelengths": 2.62, "electronic_permittivity": 6.86, "refractive_index_at_589_nm": 3.3, "abbe_number": null, "onset_of_direct_absorption_at_1_per_μm_eV": 1.25, "onset_above_band_gap_eV": 0.05, "onset_of_direct_absorption_at_10_per_μm_eV": 2.0, "direct_absorption_at_589_nm_per_μm": 13, "efficiency_of_an_ideal_solar_cell_0.5_μm_thick_by_direct_absorption_percent": 31.2}, "structure": {"cell": {"a": 12.101}, "sites": [["Rb", "8c", 0.25, 0.25, 0.25], ["Pb", "4a", 0, 0, 0], ["Ge", "4b", 0.5, 0.5, 0.5], ["I", "24e", 0.2581, 0, 0]], "relaxed_in": "r²SCAN+rVV10", "starting_structure": "a calculated one from the Alexandria database"}, "ground_state": {"method": "r²SCAN+rVV10", "program": "dft", "energy_above_hull_meV_per_atom": 71, "magnetic_order": "none"}, "notes_on_the_results": {"notes": ["Every transition is moved up by 0.23 eV, which makes the least direct gap 1.20 eV, as in HSE06. That is also its band gap.", "The transition across r²SCAN+rVV10's least direct gap, at Γ, is allowed: its Kane energy 2|p|²/m is 11.55 eV, as a mean over polarisations. That is summed over the 3 transitions within about 0.03 eV of the lowest.", "Up to 8 eV, the mean ε₂, smoothed by 0.1 eV, has peaks of 9.1 at 2.9 eV, 2.2 at 5.7 eV and 7.0 at 7.1 eV.", "Light of 589 nm lies above the direct gap, so the index there is the real part of a complex one, which we haven't tested and which can change fast with the wavelength. The index doesn't rise from 656 nm to 486, where it is 3.16 and 3.04, so it has no Abbe number.", "Sunlight (AM1.5G) offers 39.8 mA/cm² above the band gap of 1.20 eV, of which a film 500 nm thick on a mirror, with no reflection at its front, absorbs 37.4. With only the radiative loss of a perfect absorber with that gap, a film's efficiency would be 31.2%.", "Spin–orbit coupling, which is left out, narrows the least direct gap by 0.86 eV, and may move the onsets by as much. A solar cell's efficiency could be far from this one.", "Spin–orbit coupling may invert these bands, which would make this spectrum's edge false."]}, "run_times": {"this_property": ["HSE06 single point (10 atoms, 4×4×4 k-mesh): 21 s on 16 vCPUs (Intel Xeon).", "r²SCAN+rVV10 single point with independent-particle optics (10 atoms, 4×4×4 k-mesh, 147 bands, k·p interpolation between the k-points): 81 s on 4 vCPUs (Intel Xeon).", "r²SCAN+rVV10 single point with independent-particle optics (10 atoms, 4×4×4 k-mesh, 1 k-point for the optics, 19 empty bands): 43 s on 4 vCPUs (Intel Xeon).", "Together these used 14 vCPU-minutes."]}}